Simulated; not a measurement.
{"title": "On SnF₄(001), one Sn atom takes 4 OCH₃ in exchange for the surface's halide", "sort": "ligand exchange", "process": "A model of a step in thermal atomic layer etching. Materials and reagents are varied systematically, so this pair needn't be a known or workable etch.", "surface": "SnF₄(001). The reacting atom is one of the top Sn atoms, chosen for its low coordination. It starts with 6 F as neighbours, of which 2 F are terminal.", "notation": "Each energy is that of its equation's right side less the left, so it's negative where energy is released. What isn't in square brackets is a gas.", "series": [{"series": "On fluorides and fluorinated surfaces, a metal atom takes 4 OCH₃ in exchange for the surface's halide", "what_changes": "the surface", "here": "SnF₄(001)"}, {"series": "On SnF₄(001), one Sn atom takes 4 of an anionic ligand in exchange for the surface's halide", "what_changes": "the ligand", "here": "OCH₃"}, {"series": "On SnF₄(001), one Sn atom takes one OCH₃ after another", "what_changes": "their number", "here": 4}, {"series": "On fluorides and fluorinated surfaces, a metal atom takes as many OCH₃ as its valence", "what_changes": "the surface", "here": "SnF₄(001)"}], "method": {"slab": "The slab was cut from the crystal, at r²SCAN+rVV10's lattice, as a stoichiometric and nonpolar one whose ending the learned potential PET-MAD chose. Both its sides were relaxed in r²SCAN+rVV10 before its lowest atoms were held. For this record DFT relaxed all but the 40 held atoms of the slab's 150 (Sn₃₀F₁₂₀), in a periodic cell of 12.84 by 12.84 Å at 90° (1.65 nm²) that is 30 Å high.", "dft": "Plane-wave PAW DFT in our DFT code, with a cutoff of 570 eV (around which the plane waves fade out), the Γ point alone, Gaussian smearing of 0.02 eV and a dipole correction. Each gas is one molecule in a box, at the same cutoff. Structures were converged on r²SCAN+rVV10's own forces, to 0.03 eV/Å unless a doubt says otherwise, by our optimiser, in which a learned potential only chooses the next point. Each energy is then a single point with a search for lower electronic states, magnetic ones included. The values in HSE06-D3(BJ), rev-vdW-DF2, RPBE and ωB97M-V are such single points on r²SCAN+rVV10's structures, and not those methods' own minima or saddles. RPBE has no dispersion term, so can put a state that dispersion binds, as it does a large adsorbed molecule, far too high. VASP 6.6.1 repeated r²SCAN+rVV10's single points, with its own PAW datasets and a cutoff of 600 eV.", "search": "Each changed surface was searched with the potential PET-MAD-S 1.6, learned from r²SCAN without spin, with D3(BJ) added, in 432 to 480 relaxations from random starts, short hot dynamics, ligands placed anew and hops of anions. Only forms in which every ligand is whole and bonded to the reacting atom, and no other metal atom has moved by over 1.6 Å, were counted. Those counts include a deeper search, from new starts and with more moves of anions, for the surface with 3 OCH₃ on its Sn atom and 3 F fewer, the surface with 4 OCH₃ on its Sn atom and 4 F fewer and the surface without its Sn atom and 4 F. The vacancy was also searched without the limit on moves, which gained 0.1 eV at most. Molecules' shapes and spins were searched with the learned potential OrbMol-v2. DFT relaxed the lowest one or few of each, and its own lowest is given. A lower form may exist.", "crystal": "The bulk crystal is SnF₄ in the space group I4/mmm, relaxed in r²SCAN+rVV10, with a 6×6×7 mesh of k-points."}, "known_errors": ["This sort missed our check against the temperatures at which chlorosilanes and TiCl₄ begin to etch fluoride powders, which tests only an order. Over 17 cases, the energy of an atom's whole removal from one flat face in r²SCAN+rVV10 put 28 of 38 like pairs (74%) in the measured order, where the mark was 75% and chance gives 50%. Those cases rest on seven slabs, and no other ligand or sort of surface was tested.", "A search with twice the effort and another seed led DFT to a form of one of the changed surfaces over 0.1 eV lower in 11 of 46 repeated cases (by up to 1.33 eV). Those repeats were made without any deeper search. On halides, slabs with 1.5 to 2.1 times the atoms changed 12 cases' energies by 0.076 eV on average (2.1% of their mean size), and by at most 0.22. VASP, on the same structures and where it found the same total moments, changed 26 cases' energies by 0.035 eV on average (1.3% of their mean size), and by at most 0.18. A finer k-mesh changed 24 cases' energies by 0.007 eV on average (0.2% of their mean size), and by at most 0.08.", "With two or more ligands on the atom, one search alone can miss a far lower form. ", "Molecules and crystals passed our check of the changes between like cases, against measured or tabulated enthalpies, which include the vibrations that these energies lack. r²SCAN+rVV10's mean errors, with their shares of the enthalpies' mean size, were 0.17 eV (5%) for 19 sublimations of halides, 0.10 eV (9%) for 13 gaseous dimers and adducts, 0.31 eV (33%) for 9 gas reactions that each exchange two to four F for Cl (half of it from InF₃ alone) and 0.33 eV (35%) for 4 reactions that form gaseous acetylacetonates. In the first two groups its values mostly lie above the enthalpies. On r²SCAN+rVV10's structures the four shares were 4, 8, 50 and 52% in HSE06-D3(BJ); 11, 10, 39 and 46% in rev-vdW-DF2; 43, 42, 41 and 53% in RPBE; 4, 5, 35 and 24% in ωB97M-V.", "Energies are electronic ones, extrapolated to no smearing, with no zero-point, thermal or entropy terms and no spin–orbit coupling. They hold for this slab and coverage, and the slab's size wasn't varied for this case.", "These are differences between minima. No barrier was calculated, nor any decomposition of the ligands, and each gas is the one written molecule, though some would condense or form larger ones."], "values": [{"quantity": "energy to take up the last ligand from its acid", "definition": "[the surface with 3 OCH₃ on its Sn atom and 3 F fewer] + CH₃OH → [the surface with 4 OCH₃ on its Sn atom and 4 F fewer] + HF", "eV": {"r²SCAN+rVV10": 0.62, "HSE06-D3(BJ)": 0.64, "rev-vdW-DF2": 0.48, "RPBE": 0.89, "ωB97M-V": 0.57, "r²SCAN+rVV10 in VASP": 0.59}, "agreement": "The 4 methods with dispersion agree on the sign, and span 0.16 eV, or 26% of r²SCAN+rVV10's value. RPBE, without dispersion, has the same sign as r²SCAN+rVV10."}, {"quantity": "energy for the atom to leave with its ligands", "definition": "[the surface with 4 OCH₃ on its Sn atom and 4 F fewer] → [the surface without its Sn atom and 4 F] + Sn(OCH₃)₄", "eV": {"r²SCAN+rVV10": 4.76, "HSE06-D3(BJ)": 4.08, "rev-vdW-DF2": 3.75, "RPBE": 0.88, "ωB97M-V": 4.6, "r²SCAN+rVV10 in VASP": 4.76}, "agreement": "The 4 methods with dispersion agree on the sign, and span 1.01 eV, or 21% of r²SCAN+rVV10's value. RPBE, without dispersion, has the same sign as r²SCAN+rVV10."}, {"quantity": "energy for the atom to leave as its plain halide", "definition": "[the starting surface] → [the surface without its Sn atom and 4 F] + SnF₄", "eV": {"r²SCAN+rVV10": 4.56, "HSE06-D3(BJ)": 4.04, "rev-vdW-DF2": 3.28, "RPBE": 1.47, "ωB97M-V": 4.3, "r²SCAN+rVV10 in VASP": 4.49}, "agreement": "The 4 methods with dispersion agree on the sign, and span 1.28 eV, or 28% of r²SCAN+rVV10's value. RPBE, without dispersion, has the same sign as r²SCAN+rVV10."}, {"quantity": "energy of the whole removal from this site", "definition": "[the starting surface] + 4 CH₃OH → [the surface without its Sn atom and 4 F] + Sn(OCH₃)₄ + 4 HF", "eV": {"r²SCAN+rVV10": 5.82, "HSE06-D3(BJ)": 5.17, "rev-vdW-DF2": 4.38, "RPBE": 2.93, "ωB97M-V": 5.48, "r²SCAN+rVV10 in VASP": 5.71}, "agreement": "The 4 methods with dispersion agree on the sign, and span 1.44 eV, or 25% of r²SCAN+rVV10's value. RPBE, without dispersion, has the same sign as r²SCAN+rVV10."}, {"quantity": "energy of the whole removal from the bulk crystal", "definition": "[one Sn atom's share of the bulk crystal] + 4 CH₃OH → Sn(OCH₃)₄ + 4 HF", "eV": {"r²SCAN+rVV10": 3.39, "HSE06-D3(BJ)": 2.87, "rev-vdW-DF2": 2.57, "RPBE": 1.76, "ωB97M-V": 3.14}, "agreement": "The 4 methods with dispersion agree on the sign, and span 0.82 eV, or 24% of r²SCAN+rVV10's value. RPBE, without dispersion, has the same sign as r²SCAN+rVV10."}, {"quantity": "energy to take up the last ligand from another reagent", "definition": "[the surface with 3 OCH₃ on its Sn atom and 3 F fewer] + Si(CH₃)₃(OCH₃) → [the surface with 4 OCH₃ on its Sn atom and 4 F fewer] + SiF(CH₃)₃", "eV": {"r²SCAN+rVV10": 0.07, "HSE06-D3(BJ)": 0.13, "rev-vdW-DF2": -0.02, "RPBE": 0.28, "ωB97M-V": 0.06, "r²SCAN+rVV10 in VASP": 0.05}, "agreement": "The 4 methods with dispersion lie on both sides of zero, and span 0.15 eV. RPBE, without dispersion, has the same sign as r²SCAN+rVV10."}, {"quantity": "energy of the whole removal from this site by that reagent", "definition": "[the starting surface] + 4 Si(CH₃)₃(OCH₃) → [the surface without its Sn atom and 4 F] + Sn(OCH₃)₄ + 4 SiF(CH₃)₃", "eV": {"r²SCAN+rVV10": 3.64, "HSE06-D3(BJ)": 3.14, "rev-vdW-DF2": 2.37, "RPBE": 0.47, "ωB97M-V": 3.41, "r²SCAN+rVV10 in VASP": 3.58}, "agreement": "The 4 methods with dispersion agree on the sign, and span 1.27 eV, or 35% of r²SCAN+rVV10's value. RPBE, without dispersion, has the same sign as r²SCAN+rVV10."}], "notes": ["In the search for the surface with 4 OCH₃ on its Sn atom and 4 F fewer, the learned potential met a form 0.41 eV below its own lowest, in which a ligand was no longer bonded to the reacting atom, and which DFT didn't calculate. That form was passed over, so the state may be metastable."], "states": {"about": "All of these are r²SCAN+rVV10's, unless a key names another method. An atom's number is its place in the cell, and a bonded neighbour is any atom within about 1.3 times the sum of the covalent radii. A slab's gap and edges are those of the whole thin slab at its k-points, surface states and underside included, so they aren't the material's own. Where a molecule has no bound empty level, its LUMO is a state of its box. The dipole is the whole cell's, and is positive where its positive end is on top. Numbers differ from state to state. Positions are those of the reacting atom, its ligands and their bonded neighbours, or of the atoms around a vacancy, with the vacuum along +z.", "each": [{"state": "the starting surface", "formula": "Sn₃₀F₁₂₀", "bonded_neighbours_Å": {"Sn13": "F79 1.87, F80 1.89, F78 2.03, F83 2.03, F117 2.03, F92 2.03"}, "bonds_that_tie_it_to_the_surface_Å": {"Sn13": [2.03, 2.03, 2.03, 2.03]}, "bader_charges_e": {"Sn13": 2.87}, "gap_eV": {"r²SCAN+rVV10": 4.47, "HSE06-D3(BJ)": 5.94}, "band_edges_from_the_vacuum_eV": {"r²SCAN+rVV10": {"highest_filled": -11.32, "lowest_empty": -6.85}, "HSE06-D3(BJ)": {"highest_filled": -12.55, "lowest_empty": -6.61}}, "dipole_e_Å": 0.0, "positions_Å": "Sn13 6.42 0.00 15.54; F78 7.06 1.93 15.56; F79 6.42 0.00 17.41; F80 6.42 0.00 13.65; F83 8.35 -0.64 15.56; F92 5.78 -1.93 15.56; F117 4.49 0.64 15.56"}, {"state": "the surface with 3 OCH₃ on its Sn atom and 3 F fewer", "formula": "Sn₃₀C₃H₉O₃F₁₁₇", "other_starts_relaxed_by_dft_lie_higher_by_eV": [0.0, 0.12, 0.27], "bonded_neighbours_Å": {"Sn13": "F78 1.89, F81 2.12, F90 2.12, O148 1.93, O158 2.13, O153 2.13"}, "bonds_that_tie_it_to_the_surface_Å": {"Sn13": [2.12, 2.12]}, "ligands'_bonds_to_metal_atoms_Å": ["OCH₃: O148–Sn13 1.93", "OCH₃: O153–Sn10 2.08, O153–Sn13 2.13", "OCH₃: O158–Sn13 2.13, O158–Sn22 2.08"], "rise_from_its_starting_place_Å": 0.38, "bader_charges_e": {"Sn13": 2.69, "O148": -1.14, "O153": -1.19, "O158": -1.19, "sum over the ligands": -1.72}, "gap_eV": {"r²SCAN+rVV10": 1.98, "HSE06-D3(BJ)": 3.13}, "dipole_e_Å": 0.81}, {"state": "the surface with 4 OCH₃ on its Sn atom and 4 F fewer", "formula": "Sn₃₀C₄H₁₂O₄F₁₁₆", "other_starts_relaxed_by_dft_lie_higher_by_eV": [0.07], "bonded_neighbours_Å": {"Sn13": "F78 1.90, F81 2.14, O147 1.95, O157 2.13, O152 2.18, O162 2.20"}, "bonds_that_tie_it_to_the_surface_Å": {"Sn13": [2.14]}, "ligands'_bonds_to_metal_atoms_Å": ["OCH₃: O147–Sn13 1.95", "OCH₃: O152–Sn10 2.08, O152–Sn13 2.18", "OCH₃: O157–Sn13 2.13, O157–Sn22 2.10", "OCH₃: O162–Sn13 2.20, O162–Sn16 2.07"], "rise_from_its_starting_place_Å": 0.58, "bader_charges_e": {"Sn13": 2.65, "O147": -1.15, "O152": -1.18, "O157": -1.19, "O162": -1.18, "sum over the ligands": -2.33}, "gap_eV": {"r²SCAN+rVV10": 2.05, "HSE06-D3(BJ)": 3.22}, "band_edges_from_the_vacuum_eV": {"r²SCAN+rVV10": {"highest_filled": -7.8, "lowest_empty": -5.74}, "HSE06-D3(BJ)": {"highest_filled": -8.7, "lowest_empty": -5.48}}, "dipole_e_Å": 0.99, "positions_Å": "Sn10 7.73 3.79 15.66; Sn13 6.38 0.03 16.12; Sn16 5.12 -3.78 15.65; Sn22 2.66 1.32 15.71; F78 6.21 0.08 14.24; F81 8.27 -0.90 15.72; O147 6.64 -0.22 18.04; C148 7.36 -1.32 18.57; H149 7.21 -2.25 18.01; H150 6.99 -1.48 19.59; H151 8.43 -1.12 18.62; O152 7.59 1.83 16.32; C153 8.46 1.70 17.52; H154 9.25 2.45 17.48; H155 8.92 0.72 17.51; H156 7.87 1.84 18.42; O157 4.63 1.22 16.42; C158 4.75 1.96 17.69; H159 4.04 2.78 17.70; H160 4.56 1.29 18.52; H161 5.75 2.36 17.76; O162 5.19 -1.81 16.29; C163 4.39 -1.73 17.54; H164 4.99 -2.03 18.39; H165 4.05 -0.70 17.66; H166 3.53 -2.38 17.47"}, {"state": "CH₃OH", "formula": "CH₄O", "bonded_neighbours_Å": {"H1": "O2 0.96"}, "bader_charges_e": {"H1": 0.56, "O2": -1.11}}, {"state": "HF", "formula": "HF", "bonded_neighbours_Å": {"H1": "F2 0.92"}, "bader_charges_e": {"H1": 0.72, "F2": -0.72}}, {"state": "the surface without its Sn atom and 4 F", "formula": "Sn₂₉F₁₁₆", "other_starts_relaxed_by_dft_lie_higher_by_eV": [0.0, 0.07, 0.16], "bonded_neighbours_Å": {"F82": "Sn4 1.90", "F78": "Sn21 1.90", "F77": "Sn10 1.86", "F79": "Sn20 1.90", "Sn21": "F113 1.88, F78 1.90, F114 1.92, F123 2.08, F112 2.10, F143 2.13", "Sn15": "F92 1.86, F93 1.88, F102 2.00, F124 2.01, F91 2.04", "Sn10": "F77 1.86, F70 1.88, F67 2.00, F68 2.01, F69 2.04", "Sn20": "F105 1.89, F79 1.90, F111 2.02, F75 2.03, F99 2.04, F110 2.04"}, "gap_eV": {"r²SCAN+rVV10": 3.42, "HSE06-D3(BJ)": 4.88}, "dipole_e_Å": 0.05, "positions_Å": "Sn10 7.72 16.62 15.20; Sn15 5.11 9.08 15.18; Sn20 5.14 15.41 11.73; Sn21 2.71 14.12 15.61; F77 7.22 15.30 16.40; F78 4.50 13.52 15.63; F79 5.30 15.49 13.62; F82 8.34 12.18 15.63"}, {"state": "Sn(OCH₃)₄", "formula": "SnC₄H₁₂O₄", "bonded_neighbours_Å": {"Sn1": "O2 1.95, O12 1.95, O7 1.95, O17 1.95"}, "bader_charges_e": {"Sn1": 2.44, "O2": -1.17, "O7": -1.17, "O12": -1.17, "O17": -1.17}, "homo_lumo_gap_eV": {"r²SCAN+rVV10": 4.48, "HSE06-D3(BJ)": 5.7}, "positions_Å": "Sn1 9.65 8.85 8.98; O2 8.02 8.13 8.17; C3 6.85 8.01 8.96; H4 6.10 7.50 8.35; H5 7.02 7.42 9.87; H6 6.45 8.98 9.25; O7 9.71 10.79 9.24; C8 9.96 11.63 8.12; H9 10.88 11.35 7.59; H10 9.13 11.63 7.42; H11 10.08 12.65 8.51; O12 9.76 8.06 10.76; C13 10.67 8.61 11.71; H14 10.48 8.11 12.67; H15 10.53 9.68 11.85; H16 11.71 8.43 11.43; O17 11.10 8.43 7.74; C18 11.13 7.16 7.10; H19 11.35 6.36 7.81; H20 10.19 6.93 6.59; H21 11.93 7.19 6.36"}, {"state": "SnF₄", "formula": "SnF₄", "bonded_neighbours_Å": {"Sn1": "F5 1.88, F4 1.88, F2 1.88, F3 1.88"}, "bader_charges_e": {"Sn1": 2.72, "F5": -0.68}}, {"state": "Si(CH₃)₃(OCH₃)", "formula": "SiC₄H₁₂O", "bonded_neighbours_Å": {"Si1": "O14 1.65, C6 1.86, C10 1.87, C2 1.87"}, "bader_charges_e": {"Si1": 3.05, "C10": -0.73, "O14": -1.42}}, {"state": "SiF(CH₃)₃", "formula": "SiC₃H₉F", "bonded_neighbours_Å": {"Si1": "F2 1.61, C11 1.86, C3 1.86, C7 1.86"}, "bader_charges_e": {"Si1": 3.06, "F2": -0.88, "C11": -0.75}}]}, "run_times": ["r²SCAN+rVV10 relaxation in our DFT code, with the learned potential PET-MAD choosing the steps, 16 runs (145 to 166 atoms): 55 to 311 s each on 16 vCPUs (AMD EPYC, Intel Xeon).", "r²SCAN+rVV10 single point in our DFT code, with a search for lower electronic states, 16 runs (145 to 166 atoms): 74 to 228 s each on 16 vCPUs (AMD EPYC, AMD EPYC 9755, Intel Xeon, Intel Xeon 6975P-C).", "search for low forms with the learned potential PET-MAD and D3(BJ), 11 runs (145 to 166 atoms): 1,946 to 8,498 s each on 16 vCPUs (AMD EPYC, Intel Xeon).", "search for low forms with the learned potential PET-MAD and D3(BJ) (150 atoms): 3,029 s on 32 vCPUs (AMD EPYC).", "rev-vdW-DF2 single point in our DFT code, with a search for lower electronic states, 5 runs (145 to 166 atoms): 54 to 247 s each on 16 vCPUs (AMD EPYC, Intel Xeon).", "RPBE single point in our DFT code, with a search for lower electronic states, 5 runs (145 to 166 atoms): 41 to 105 s each on 16 vCPUs (AMD EPYC).", "HSE06-D3(BJ) single point in our DFT code, with a search for lower electronic states, 2 runs (145 to 150 atoms): 19 to 20 s each on one H200.", "ωB97M-V single point in our DFT code, with a search for lower electronic states, 2 runs (145 to 150 atoms): 34 to 40 s each on one H200.", "HSE06-D3(BJ) single point in our DFT code, with a search for lower electronic states, 2 runs (162 to 166 atoms): 30 s each on one H100.", "ωB97M-V single point in our DFT code, with a search for lower electronic states, 2 runs (162 to 166 atoms): 49 to 51 s each on one H100.", "search for a molecule's low forms with the learned potential OrbMol-v2, 6 runs (2 to 21 atoms): 9 to 71 s each on 8 vCPUs (AMD EPYC, Intel Xeon).", "r²SCAN+rVV10 relaxation of a molecule in our DFT code, with the learned potential OrbMol-v2 choosing the steps, 6 runs (2 to 21 atoms): 12 to 90 s each on 16 vCPUs (AMD EPYC, Intel Xeon).", "r²SCAN+rVV10 single point of a molecule in our DFT code, with a search for lower electronic states, 5 runs (2 to 18 atoms): 32 to 57 s each on 8 vCPUs (AMD EPYC).", "rev-vdW-DF2 single point of a molecule in our DFT code, with a search for lower electronic states, 5 runs (2 to 18 atoms): 18 to 36 s each on 8 vCPUs (AMD EPYC).", "RPBE single point of a molecule in our DFT code, with a search for lower electronic states, 5 runs (2 to 18 atoms): 9 to 18 s each on 8 vCPUs (AMD EPYC).", "HSE06-D3(BJ) single point of a molecule in our DFT code, with a search for lower electronic states, 3 runs (2 to 14 atoms): 19 to 38 s each on 8 vCPUs (AMD EPYC).", "ωB97M-V single point of a molecule in our DFT code, with a search for lower electronic states, 2 runs (2 to 6 atoms): 66 to 80 s each on 8 vCPUs (AMD EPYC).", "r²SCAN+rVV10 single point of a molecule in our DFT code, with a search for lower electronic states (21 atoms): 59 s on 16 vCPUs (Intel Xeon).", "rev-vdW-DF2 single point of a molecule in our DFT code, with a search for lower electronic states (21 atoms): 33 s on 16 vCPUs (AMD EPYC).", "RPBE single point of a molecule in our DFT code, with a search for lower electronic states (21 atoms): 26 s on 16 vCPUs (Intel Xeon).", "HSE06-D3(BJ) single point of a molecule in our DFT code, with a search for lower electronic states (21 atoms): 131 s on 16 vCPUs (AMD EPYC).", "ωB97M-V single point of a molecule in our DFT code, with a search for lower electronic states (21 atoms): 446 s on 16 vCPUs (Intel Xeon).", "HSE06-D3(BJ) single point of a molecule in our DFT code, with a search for lower electronic states, 2 runs (5 to 18 atoms): 10 s each on one H200.", "ωB97M-V single point of a molecule in our DFT code, with a search for lower electronic states, 3 runs (5 to 18 atoms): 13 to 20 s each on one H200.", "HSE06-D3(BJ) single point in our DFT code, with a search for lower electronic states (145 atoms): 587 s on 16 vCPUs (Intel Xeon 6975P-C).", "ωB97M-V single point in our DFT code, with a search for lower electronic states (145 atoms): 1,337 s on 16 vCPUs (AMD EPYC).", "a run of our DFT code that needed more memory (14 atoms): 55 s on 8 vCPUs (AMD EPYC).", "r²SCAN+rVV10 single point of the bulk crystal in our DFT code, with a search for lower electronic states (5 atoms): 7 s on 16 vCPUs (AMD EPYC).", "rev-vdW-DF2 single point of the bulk crystal in our DFT code, with a search for lower electronic states (5 atoms): 5 s on 16 vCPUs (AMD EPYC).", "RPBE single point of the bulk crystal in our DFT code, with a search for lower electronic states (5 atoms): 6 s on 16 vCPUs (AMD EPYC).", "HSE06-D3(BJ) single point of the bulk crystal in our DFT code, with a search for lower electronic states (5 atoms): 16 s on one H200.", "ωB97M-V single point of the bulk crystal in our DFT code, with a search for lower electronic states (5 atoms): 18 s on one H100."]}